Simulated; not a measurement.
{"formula": "CaZrGeO5", "space_group": "P-1", "property": "lattice thermal conductivity", "of": {"temperature_K": 300}, "method": {"name": "the phonons' Boltzmann equation with three-phonon, four-phonon and isotope scattering, and wave-like tunnelling between branches, on forces from r²SCAN", "program": "The DFT code, phono3py 4.13 and FourPhonon 1.3, with our own scripts for the force constants", "known_error": "In our test of r²SCAN near 300 K on 44 crystals that are bonded in three dimensions, it lay typically 13% above single crystals' measured values and 50% above polycrystals', and one in ten was off by a factor of 2."}, "notes": ["The crystal is taken as perfectly ordered, and any mixing of its elements on one kind of site, as in a solid solution, would usually lower the conductivity, and greatly if their masses differ widely.", "The conductivity is a mean over directions, for the perfect lattice as it is at 0 K, whether or not that survives to this temperature.", "The force constants were fitted to the forces in 142 randomly displaced supercells, with Born charges found by perturbation theory with r²SCAN.", "The strongest bonds set the cubic forces' share, which says little of a loosely held atom.", "The carriers' medians are weighted by the heat that each mode carries, and that of the free path needn't be the product of the other two. These medians follow whichever modes still carry the heat, so more scattering can raise them.", "Branches are counted from the lowest at each wavevector.", "The phonons' mesh has 441 wavevectors, and a listed mode's share of the heat is that of all its equivalent wavevectors together. The modes nearest Γ also stand for the longer waves that the mesh misses, so their shares, and those of the lowest frequencies, depend on the mesh.", "Tunnelling between branches is in the conductivity, and is left out of the shares of the heat and of the medians.", "The grains' walls are taken to scatter every phonon. The values by axis within one grain have the bulk crystal's tunnelling.", "An element's sites are numbered in the order in which the structure lists them.", "Wavevectors q are in the reciprocal axes of the conventional cell.", "The remaining notes are on the crystal's structure and ground state.", "The gap in r²SCAN is typically 20 to 30% too narrow, by our tests."], "structure": {"cell": {"a": 5.579, "b": 5.79, "c": 7.469, "alpha": 104.42, "beta": 101.78, "gamma": 107.29}, "sites": [["Ca", "2i", 0.3462, 0.6811, 0.2052], ["Zr", "1a", 0, 0, 0], ["Zr", "1b", 0, 0, 0.5], ["Ge", "2i", 0.3148, 0.6747, 0.7508], ["O", "2i", 0.0734, 0.6627, 0.8728], ["O", "2i", 0.1028, 0.9303, 0.2509], ["O", "2i", 0.2829, 0.3748, 0.6045], ["O", "2i", 0.3112, 0.891, 0.6251], ["O", "2i", 0.3975, 0.2459, 0.0567]], "relaxed_in": "r²SCAN", "starting_structure": "a calculated one from the Materials Project"}, "values": {"conductivity_W_per_m_K": 2.8, "conductivity_by_axis_W_per_m_K": {"a": 2.6, "b": 2.9, "c": 2.7}, "principal_conductivities_W_per_m_K": [2.4, 2.9, 3.1], "isotopically_pure_conductivity_W_per_m_K": 2.8, "conductivity_in_100_nm_grains_W_per_m_K": 2.4, "conductivity_by_axis_within_one_100_nm_grain_W_per_m_K": {"a": 2.2, "b": 2.5, "c": 2.4}, "frequency_below_which_heat_is_carried_in_100_nm_grains_cm-1": {"50%": 106, "90%": 532}, "percent_of_heat_by_the_lowest_three_branches_in_100_nm_grains": 49, "lattice_thermal_diffusivity_mm2_per_s": 1.2, "isochoric_heat_capacity_MJ_per_m3_K": 2.37, "heat_carriers": {"median_free_path_nm": 5.8, "median_speed_km_per_s": 3.3, "median_lifetime_ps": 2.3, "percent_of_heat_capacity_that_carries_half_the_heat": 1.3}, "frequency_below_which_heat_is_carried_cm-1": {"50%": 77, "90%": 490}, "percent_of_heat_by_frequency_cm-1": {"0 to 100": 57, "100 to 200": 19, "200 to 300": 9, "300 to 400": 3, "400 to 500": 3, "500 to 600": 6, "over 600": 4}, "percent_of_heat_by_branch": {"1": 14, "2": 27, "3": 16, "4": 3, "5": 2, "6": 3, "7 to 48": 35}, "modes_that_carry_the_most_heat": [{"branch": 2, "at": "q = (0, 0, 1/7)", "equivalent_wavevectors": 2, "frequency_cm-1": 26, "speed_km_per_s": 4.3, "lifetime_ps": 38, "percent_of_heat": 4.4}, {"branch": 3, "at": "q = (0, 1/7, 0)", "equivalent_wavevectors": 2, "frequency_cm-1": 64, "speed_km_per_s": 6.6, "lifetime_ps": 7.2, "percent_of_heat": 2.4}, {"branch": 2, "at": "q = (1/9, 0, 0)", "equivalent_wavevectors": 2, "frequency_cm-1": 30, "speed_km_per_s": 4.1, "lifetime_ps": 22, "percent_of_heat": 2.4}, {"branch": 3, "at": "q = (1/9, −1/7, 0)", "equivalent_wavevectors": 2, "frequency_cm-1": 70, "speed_km_per_s": 7.0, "lifetime_ps": 5.9, "percent_of_heat": 2.3}, {"branch": 1, "at": "q = (0, 0, 1/7)", "equivalent_wavevectors": 2, "frequency_cm-1": 24, "speed_km_per_s": 3.5, "lifetime_ps": 27, "percent_of_heat": 2.0}, {"branch": 3, "at": "q = (0, 0, 1/7)", "equivalent_wavevectors": 2, "frequency_cm-1": 42, "speed_km_per_s": 5.7, "lifetime_ps": 9.1, "percent_of_heat": 1.9}, {"branch": 2, "at": "q = (1/9, 0, −1/7)", "equivalent_wavevectors": 2, "frequency_cm-1": 32, "speed_km_per_s": 3.8, "lifetime_ps": 15, "percent_of_heat": 1.4}, {"branch": 2, "at": "q = (1/9, −1/7, 0)", "equivalent_wavevectors": 2, "frequency_cm-1": 37, "speed_km_per_s": 3.7, "lifetime_ps": 13, "percent_of_heat": 1.4}], "heat_capacity_weighted_anharmonic_linewidth_percent_of_frequency": 3.5, "cubic_forces_at_classical_thermal_displacements_percent_of_harmonic": 15, "four_phonon_percent_of_heat_carrying_phonons_scattering": 13, "tunnelling_percent_of_conductivity": 20}, "ground_state": {"method": "r²SCAN", "program": "dft", "energy_above_hull_meV_per_atom": 10, "magnetic_order": "none"}, "notes_on_the_results": {"notes": ["The direction of the lowest principal value lies 39° from a.", "The conductivity would be 13% higher without four-phonon scattering, and unchanged in the relaxation-time approximation.", "Our own correction for the longest sound waves, which phono3py's mesh samples poorly, gives 11% of the conductivity.", "Tunnelling isn't calculated again for the mean values without four-phonon scattering, with one isotope of each element and in grains, but is held at 0.57 W/(m K).", "By the fitted force constants, the lowest optical mode at Γ is 101 cm⁻¹, with 47% of its kinetic energy on O (16% on O3 and 13% on O5), 36% on Ca and 18% on Ge; and the lowest mode of the waves that double the cell, at q = (0, 0, 1/2), is 51 cm⁻¹, with 34% of its kinetic energy on Ca, 29% on O, 27% on Ge and 11% on Zr (11% on Zr1).", "A separate calculation of its harmonic spectrum, by frozen waves, found no imaginary mode at its own wavevectors."]}, "run_times": {"this_property": ["Drawing of randomly displaced supercells: 2 s on 4 vCPUs (Intel Xeon).", "r²SCAN single point, 104 runs: from 8 s (48 atoms, 9 k-points) to 21 s (80 atoms, 4 k-points) on 16 vCPUs (AMD EPYC), summing to 22 min.", "r²SCAN single point, 42 runs: from 17 s (48 atoms, 6 k-points) to 30 s (48 atoms, 2×2×2 k-mesh) on 4 vCPUs (AMD EPYC), summing to 17 min.", "r²SCAN DFPT permittivity and Born charges with their ground state (16 atoms, 48 k-points, further k-points of its own for the field's response): 18 s on 16 vCPUs (AMD EPYC).", "phono3py and FourPhonon, phonon Boltzmann transport with three-phonon scattering and randomly sampled four-phonon processes, after a fit of force constants to given forces (16 atoms, 441 three-phonon q-points): 12 min on 16 vCPUs (AMD EPYC).", "Together these used 10 vCPU-hours."]}}